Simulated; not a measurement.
{"formula": "SrCu2(SeO3)2Cl2", "space_group": "P2_1", "property": "surface energy and band edges", "of": {"face": "(1 0 1)", "termination": "Cl, with CuCl at 1.42 Å, SeO at 1.65 Å and SrO at 1.92 Å beneath it as cut"}, "method": {"name": "r²SCAN on a slab, with HSE06 for the band edges that are marked so", "program": "dft", "known_error": "Magnets with a gap are untested, and on ten faces of other crystals ionisation energies were on average 0.8 eV too low in r²SCAN and 0.4 eV off in HSE06, and up to 1.7 and 1.1 too low."}, "notes": ["The slab was started in the crystal's magnetic order, and no other was tried at the face.", "The band edges are the crystal's own, and leave out the face's states in the gap.", "The moments are sizes, for each element's outermost atoms, however deep those lie. Each is within a sphere whose radius is about 0.4 of its atom's shortest bond, so a change in that bond at the face changes the value by that alone.", "The cut isn't flat, but goes round some atoms.", "The cut breaks 4.9 Sr–O (2.67 to 2.75 Å), 2.4 Cu–Cl (2.78 Å), 2.4 Cu–O (1.96 Å) and 2.4 Sr–Cl (2.93 Å) bonds per nm², besides 2.4 Cu–Cl (3.01 Å) contacts, for the two new faces together.", "The slab's atoms weren't shaken in DFT, so any distortion that orders the orbitals at the face may have been missed. In our tests with a U on six faces whose ions have a choice of orbitals, shaking lowered two surface energies, by 12 and 23%.", "The slab is bare and stoichiometric. A learned potential (PET-OMat) chose its cut and starting positions, from which r²SCAN relaxed it, with its middle held. A reconstruction may have been missed.", "The remaining notes are on the crystal's structure and ground state.", "r²SCAN can choose the wrong magnetic order, or give one to a crystal that really has none."], "caution": "The crystal's structure or ground state is in some doubt; see the notes after the results.", "structure": {"cell": {"a": 7.178, "b": 7.224, "c": 8.074, "beta": 96.11}, "sites": [["Sr", "2a", 0.1266, 0, 0.0692], ["Cu", "2a", 0.3023, 0.9887, 0.5892], ["Cu", "2a", 0.3628, 0.5075, 0.0958], ["Se", "2a", 0.128, 0.6529, 0.3827], ["Se", "2a", 0.354, 0.3584, 0.7865], ["Cl", "2a", 0.1197, 0.7512, 0.7826], ["Cl", "2a", 0.4463, 0.2877, 0.376], ["O", "2a", 0.1068, 0.1744, 0.6156], ["O", "2a", 0.1439, 0.6247, 0.1709], ["O", "2a", 0.1874, 0.8836, 0.3846], ["O", "2a", 0.2079, 0.336, 0.945], ["O", "2a", 0.4389, 0.1347, 0.7675], ["O", "2a", 0.4695, 0.9406, 0.0725]], "relaxed_in": "r²SCAN", "starting_structure": "a calculated one from the Materials Project", "slab": {"atoms": 104, "thickness_A": 20.3, "surface_cell": {"a": 7.22, "b": 11.36, "gamma": 90.0}}}, "values": {"surface_energy_J_per_m2": 0.43, "ionisation_energy_eV": 7.24, "electron_affinity_eV": 5.88, "ionisation_energy_hse06_eV": 8.46, "electron_affinity_hse06_eV": 4.87, "gap_at_face_eV": 0.82, "filled_surface_states_above_valence_top_eV": 0.54, "tensile_surface_stress_averaged_over_directions_N_per_m": 0.0, "outer_atoms_move_out_from_slab_middle_A": {"Cl": -0.05}, "moment_within_spheres_of_topmost_atoms_μB": {"Cu": 0.61}, "their_moment_within_spheres_in_the_crystal_μB": {"Cu": 0.66}}, "ground_state": {"method": "r²SCAN", "program": "dft", "energy_above_hull_meV_per_atom": 0, "magnetic_order": "ferrimagnetic"}, "notes_on_the_results": {"notes": ["Another cut of this face gives 0.35 J/m².", "The remaining notes are on the crystal's structure and ground state.", "Its opposed Cu moments are equal, as in an antiferromagnet, and it counts as ferrimagnetic only because no symmetry relates their sites.", "Without a U, the gap in r²SCAN of a compound with moments on an open d shell can be several times too narrow."]}, "run_times": {"this_property": ["The learned potential PET-OMat, first guess at the structure, which DFT may not use (26 atoms): 9 s on 4 vCPUs (Intel Xeon).", "The learned potential PET-OMat, screening and relaxations of candidate slabs, 4 runs: from 2.0 min (at most 96 atoms, 1 face) to 8.8 min (at most 96 atoms, 11 faces) on 16 vCPUs (AMD EPYC), summing to 19 min.", "r²SCAN relaxation in a fixed cell, 8 runs (spin-polarised, cell with vacuum): from 69 s (52 atoms, 9 k-points, 7 steps) to 4.2 min (78 atoms, 6 k-points, 7 steps) on 16 vCPUs, summing to 22 min.", "r²SCAN single point, 16 runs (spin-polarised): from 13 s (26 atoms, 30 k-points) to 2.9 min (78 atoms, 6 k-points, cell with vacuum) on 16 vCPUs, summing to 19 min.", "r²SCAN single point with band energies, 5 runs (spin-polarised): from 14 s (26 atoms, 3×3×3 k-mesh, bands at 1 k-point) to 6.1 min (104 atoms, 12 k-points, bands at 14 k-points, cell with vacuum) on 16 vCPUs, summing to 16 min.", "HSE06 single point with band energies (26 atoms, 3×3×3 k-mesh, bands at 5 k-points, spin-polarised): 1.8 min on 16 vCPUs (AMD EPYC).", "HSE06 single point, 4 runs (spin-polarised, cell with vacuum): from 2.1 min (52 atoms, 4 k-points) to 14 min (78 atoms, 6 k-points) on 16 vCPUs (AMD EPYC), summing to 23 min.", "Together these used 27 vCPU-hours.", "These runs were for 4 cuts of its faces together."]}}